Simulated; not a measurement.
{"formula": "Ca2NpMoO6", "space_group": "P2_1/c", "property": "relaxed structure and formation energy", "method": {"name": "r²SCAN+U (U = 2.7 eV on Mo)", "program": "dft", "known_error": "On oxides and halides with a U in our tests, it missed measured formation enthalpies by 0.03 eV per atom and volumes by 1% on average."}, "notes": ["A learned potential took the relaxation's first steps, and DFT finished it. No distortion of lower symmetry was looked for, except any that an order of spins or orbitals brings, so the crystal may be unstable against one.", "The values with spin–orbit coupling rest on a further run, with no atom moved and the spins started along c. All the others leave it out. With Pa to Cm we haven't tested the coupling's effect on the formation energy against measurement, and it can differ much between functionals and between programs.", "The hull is built from a list of measured and predicted phases of these elements, in the same method. Most of those were relaxed by a learned potential and then loosely by DFT, which in a few left the potential's cell as it was.", "The energies of the metals with a U, and of O₂, F₂ and Cl₂, each have a shift that is fitted to measured formation enthalpies.", "A label such as O1 counts that element's sites, in the structure's order.", "Our list of phases has no other structure of this formula, so none was compared.", "A partly filled 5f shell has several states in r²SCAN, and a calculation can end in one that is up to 0.1 eV per atom above the lowest, with another gap and another ranking of the magnetic orders.", "The moments on neptunium are the spins alone, without the orbital moment, which opposes the spin and is usually as large or larger. The real moments on neptunium, and their order, may be quite different, or they may vanish.", "Neptunium has no stable isotope, so this crystal is radioactive.", "r²SCAN+U can choose the wrong magnetic order, or give one to a crystal that really has none."], "values": {"formation_energy_eV_per_atom": -3.088, "energy_above_hull_meV_per_atom": 25, "band_gap_eV": 1.03, "gap_is_direct": true, "least_direct_gap_eV": 1.03, "density_g_per_cm3": 6.38, "volume_Å3_per_atom": 13.24, "magnetic_order": "ferromagnetic", "kind_of_order_is_decided_in_this_method": true, "net_moment_μB_per_formula_unit": 5.0, "formation_energy_with_spin_orbit_eV_per_atom": -3.103, "band_gap_with_spin_orbit_eV": 0.93, "dimensions_of_bonding": 3, "is_polar": false, "nearest_neighbours_Å": {"Mo–O": 2.12, "Np–O": 2.14, "Ca–O": 2.32}, "neighbours": {"Ca": "8 O at 2.32 to 2.91 Å [1 more O at 3.43 Å]", "Np": "6 O (4 at 2.14 and 2 at 2.16 Å) [NpO₆ octahedron, angles 87 to 93°]", "Mo": "6 O (4 at 2.12 and 2 at 2.13 Å) [MoO₆ octahedron, angles 87 to 93°]", "O1": "1 Mo at 2.13 Å, 1 Np at 2.16 Å and 2 Ca at 2.32 and 2.41 Å", "O2": "1 Mo at 2.12 Å, 1 Np at 2.14 Å and 3 Ca (1 at 2.35, 1 at 2.66 and 1 at 2.91 Å)", "O3": "1 Mo at 2.12 Å, 1 Np at 2.14 Å and 3 Ca (1 at 2.36, 1 at 2.65 and 1 at 2.88 Å)"}, "shortest_distances_of_other_pairs_Å": {"Ca–Mo": 3.29, "Ca–Np": 3.29, "Ca–Ca": 3.93}, "lowest_mixture_of_other_formulas": [{"formula": "CaMoO3", "space_group": "P2_1/c", "share_of_atoms": 0.5, "formation_energy_eV_per_atom": -2.637, "structure_is_from": "the Materials Project"}, {"formula": "NpO2", "space_group": "Fm-3m", "share_of_atoms": 0.3, "formation_energy_eV_per_atom": -3.787, "structure_is_from": "the Materials Project"}, {"formula": "CaO", "space_group": "Fm-3m", "share_of_atoms": 0.2, "formation_energy_eV_per_atom": -3.293, "structure_is_from": "the Materials Project"}], "energy_above_that_mixture_meV_per_atom": 25}, "structure": {"cell": {"a": 5.606, "b": 5.844, "c": 9.798, "beta": 124.4}, "sites": [["Ca", "4e", 0.2662, 0.056, 0.7504], ["Np", "2a", 0, 0, 0], ["Mo", "2d", 0.5, 0, 0.5], ["O", "4e", 0.1362, 0.051, 0.2527], ["O", "4e", 0.2555, 0.6969, 0.061], ["O", "4e", 0.3681, 0.199, 0.0607]], "relaxed_in": "r²SCAN+U (U = 2.7 eV on Mo)", "before_relaxation": {"source": "a calculated one from the Alexandria database", "space_group": "P2_1/c", "cell": {"a": 5.677, "b": 5.886, "c": 9.921, "beta": 124.5}, "sites": [["Ca", "4e", 0.2662, 0.0536, 0.7517], ["Np", "2a", 0, 0, 0], ["Mo", "2d", 0.5, 0, 0.5], ["O", "4e", 0.1348, 0.0508, 0.2509], ["O", "4e", 0.2569, 0.6996, 0.0628], ["O", "4e", 0.365, 0.1965, 0.0589]]}}, "notes_on_the_results": {"notes": ["Through its 8 O, Ca shares faces with 1 Np and 1 Mo, edges with 4 Ca, 2 Np and 2 Mo, and corners with 6 Ca, 1 Np and 1 Mo. Through its 6 O, Np shares faces with 2 Ca, edges with 4 Ca, and corners with 2 Ca and 6 Mo. Through its 6 O, Mo shares faces with 2 Ca, edges with 4 Ca, and corners with 2 Ca and 6 Np.", "The formation energy is relative to fcc Ca, α-Np, Mo's fitted energy and O₂'s fitted energy.", "Occupations of the d shells' natural orbitals, out of 1 for each spin, with U = 2.7 eV on Mo: Mo, majority 0.96 × 2, 0.95, 0.31 × 2 and minority 0.26 × 2, 0.12, 0.11 × 2.", "The band gap is direct, at the zone-boundary point k = (0.5, 0, 0). Both edges of the gap belong to the majority spin. The conduction bands are as low at a point near k = (0.23, 0.23, −0.69), to within 0.01 eV. r²SCAN puts the filled 5f levels of neptunium too high and the empty ones too low, so the real gap may be much wider than r²SCAN's, as it was by 1.5 to 2 eV in our tests of three dioxides. Here k is in the reciprocal axes of the conventional cell."]}, "run_times": {"relaxation_and_ground_state": ["The learned potential PET-OMat, first guess at the structure, which DFT may not use (20 atoms): 12 s on 4 vCPUs (Intel Xeon).", "r²SCAN+U single point, 6 runs (20 atoms): from 25 s (36 k-points, light settings) to 63 s (36 k-points, spin-polarised) on 4 vCPUs (Intel Xeon), summing to 4.4 min.", "r²SCAN+U single point, 36 runs (spin-polarised): from 20 s (20 atoms, 36 k-points, light settings) to 6.2 min (40 atoms, 18 k-points, light settings) on 16 vCPUs (Intel Xeon), summing to 49 min.", "r²SCAN+U relaxation, 3 runs (spin-polarised): from 80 s (20 atoms, 36 k-points, 6 steps) to 2.1 min (40 atoms, 18 k-points, 5 steps) on 16 vCPUs (Intel Xeon), summing to 5.1 min.", "r²SCAN+U single point with band energies, 4 runs (20 atoms, spin-polarised): from 27 s (24 k-points, bands at 15 k-points) to 4.7 min (160 k-points, bands at 97 k-points) on 16 vCPUs (Intel Xeon), summing to 7.5 min.", "r²SCAN+U+SOC single point with band energies (20 atoms, 24 k-points, bands at 15 k-points): 1.7 min on 16 vCPUs (Intel Xeon).", "Together these used 17 vCPU-hours."]}}